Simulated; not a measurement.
{"reaction": "Se(OEt)2 + NH3 → Se(NH2)(OEt) + EtOH", "what": "Exchange of OEt in diethoxoselenium with NH3, in the gas", "ligands": {"OEt": "ethoxo", "NH2": "amido"}, "about": "Each species is calculated as one uncharged molecule in vacuum, in its lowest form found, whatever its form in a real solid, liquid or vapour. Molecules are chosen to fill series, and some have never been made.", "series": ["Exchange of OEt in M(OEt)2 with NH3, in the gas", "Exchange of X in SeX2 with NH3, in the gas"], "method": {"program": "The DFT code, in Gaussian basis sets, with all electrons and scalar relativity (X2C).", "structures": "Shapes, conformers and spins were searched with the learned potential OrbMol-v2. The lowest few of each spin were then relaxed in PBE0-D3(BJ), which also gave the harmonic vibrations. That used x2c-TZVPPall on C and H, and the energies' basis on other atoms.", "energies": "Single points on those structures, each with a search for lower electronic states, in x2c-TZVPPall (quadruple zeta from K on) with added diffuse functions, and with no counterpoise correction. Open shells are unrestricted, and so is a singlet where that lowers it. Each species has the spin that is lowest in ωB97M-V, which is the main method. ωB97M(2) is a double hybrid.", "CCSD(T)": "On restricted Hartree–Fock orbitals, in x2c-TZVPPall, plus MP2's change on going to x2c-QZVPPall with added diffuse functions. Hf to Hg instead have cc-pwCVTZ-PP and cc-pwCVQZ-PP, with core potentials. The valence is correlated, with any shells just under it, and the rest is frozen. It isn't extrapolated to a complete basis.", "thermal_terms": "An ideal gas at 1 bar, of rigid rotors with PBE0-D3(BJ)'s unscaled harmonic vibrations. The entropy of modes under about 100 cm⁻¹ is damped by Grimme's formula. Only one conformer counts, so entropies and free energies of floppy molecules are rough. All the methods share these terms, and the spin–orbit shift.", "charges_and_bond_orders": "Intrinsic charges and spin populations come from the DFT code's own form of intrinsic atomic orbitals, and bond orders are Wiberg–Mayer indices in similar orbitals.", "spin_orbit_coupling": "Only degenerate radicals' first-order lowering is counted, from their PBE0 orbitals, or for a free atom from the DFT code's built-in PBE atom."}, "check_against_measurements": "This reaction counts as unchecked, as the check had too few cases like it. On 30 measured exchange enthalpies (nearly all the mean, per ligand, of replacing all of a centre's halides, methyls or hydrides with HF or water), ωB97M-V is off by a mean of 5 kJ/mol (11%), and passes the marks that were set beforehand.", "check_of_the_search": "Of 139 random reactions that were searched again, with 2.5 times the effort and other random starts, 0 of 263 species and 2 of 32 saddles came out over 4 kJ/mol lower. The largest fall in a barrier was 41 kJ/mol (13%). The reaction enthalpies moved by a mean of 0.1 kJ/mol (0.04%). That leaves out 1 whose repeat hadn't ended.", "products_less_reactants": {"enthalpy_at_298_K_kJ_per_mol": {"ωB97M-V": -3.5, "PBE0-D3(BJ)": -7.4, "r²SCAN-D4": -0.6, "ωB97M(2)": 0.3, "CCSD(T)": -1.2}, "agreement": "The 5 values leave its sign open, as at least one is within 4 kJ/mol of zero. They span 8 kJ/mol.", "its_parts_kJ_per_mol": {"ωB97M-V electronic energy": -4.7, "spin–orbit shift": 0.0, "PBE0-D3(BJ) zero-point energy": 4.4, "heating to 298 K": -3.2}, "PBE0-D3(BJ)_entropy_at_298_K_J_per_mol_K": 27, "ωB97M-V_Gibbs_energy_at_1_bar_kJ_per_mol": {"298 K": -11, "500 K": -18, "700 K": -25}, "D3(BJ)_dispersion's_part_of_PBE0's_value_kJ_per_mol": 2.7}, "barrier": {"path": "One step, in the reactant's spin, in which one molecule of the co-reactant binds to the centre, and passes a hydrogen to the leaving ligand's donor atom. No other mechanism was searched, and one may be faster. Any complex of the two reactants isn't calculated here. Where a Lewis acid meets a base such as NH3 or H2O, the barrier from their complex can be higher by 100 kJ/mol or more.", "search": "It's the lowest found in 40 tries with the learned potential OrbMol-v2, refined in PBE0-D3(BJ). It was followed downhill to both sides in PBE0-D3(BJ) too.", "check_against_measurements": "This kind of step is unchecked, as the check had no such case. A check on 9 measured activation energies (of β-hydride elimination from alkyls of B, Al and Ga, and of the decay of SiH4, Si2H6 and GeH4) missed its marks, as only 5 gave a saddle in PBE0. With ωB97M-V added for such saddles, 9 of the same cases give one, and ωB97M-V is off by a mean of 10 kJ/mol (6.3%), and most on Si2H6, whose saddle lies under its products. Its changes between like molecules are 83% off, and too few are clear for a verdict.", "from_the_separate_reactants_to_the_saddle_without_tunnelling": {"enthalpy_at_298_K_kJ_per_mol": {"ωB97M-V": 137.5, "PBE0-D3(BJ)": 122.1, "r²SCAN-D4": 113.7, "ωB97M(2)": 141.0, "CCSD(T)": 139.5}, "agreement": "The 5 values agree on its sign. They span 27 kJ/mol, or 20% of ωB97M-V's.", "its_parts_kJ_per_mol": {"ωB97M-V electronic energy": 138.9, "spin–orbit shift": 0.0, "PBE0-D3(BJ) zero-point energy": 4.0, "heating to 298 K": -5.4}, "PBE0-D3(BJ)_entropy_at_298_K_J_per_mol_K": -156, "ωB97M-V_Gibbs_energy_at_1_bar_kJ_per_mol": {"298 K": 184, "500 K": 216, "700 K": 247}, "D3(BJ)_dispersion's_part_of_PBE0's_value_kJ_per_mol": -9.8}, "saddle_in_PBE0-D3(BJ)": {"imaginary_wavenumber_cm⁻¹": 184, "breaking": [{"bond": "N–H", "length_Å": 1.536, "order": 0.25}, {"bond": "Se–O", "length_Å": 2.152, "order": 0.39}], "forming": [{"bond": "O–H", "length_Å": 1.031, "order": 0.59}, {"bond": "Se–N", "length_Å": 2.051, "order": 0.67}], "moving_hydrogen's_intrinsic_charge_e": 0.37, "centre's_intrinsic_charge_e": 0.57, "atoms_Å": "Se 0.000 0.000 0.000; C -0.092 4.005 -0.885; C 0.152 2.540 -1.164; O -0.536 1.772 -0.206; H -1.158 4.234 -0.928; H 0.273 4.273 0.108; H 0.423 4.624 -1.623; H 1.227 2.314 -1.132; H -0.199 2.284 -2.173; C -3.007 0.082 -3.234; C -2.425 0.152 -1.844; O -1.037 -0.166 -1.878; H -2.488 0.770 -3.903; H -4.063 0.358 -3.208; H -2.929 -0.925 -3.648; H -2.936 -0.532 -1.157; H -2.495 1.156 -1.426; N -0.038 -1.941 -0.662; H -0.838 -1.166 -1.721; H 0.902 -2.262 -0.857; H -0.449 -2.525 0.053"}}, "rates": {"method": "Transition-state theory for this one path, with no tunnelling or recrossing, for a free precursor molecule in 100 Pa of the co-reactant. It's capped where the step or its reverse would outrun the collisions of hard spheres 5 Å across. Where the two bind by over about 90 kJ/mol, most of the precursor can be held as their complex, and reacts more slowly than this. It's the forward rate alone, in the high-pressure limit, so a small molecule at a reactor's pressure can be far slower, and a surface far faster. The rates aren't checked against measurements, and an error of 10 kJ/mol changes one 8-fold at 300 °C. The methods share their entropies, whose error can be tenfold too, and isn't in the spread.", "200 °C": {"log10_of_the_rate_per_s": {"ωB97M-V": -13.4, "PBE0-D3(BJ)": -11.7, "r²SCAN-D4": -10.7, "ωB97M(2)": -13.8, "CCSD(T)": -13.6}, "spread_across_methods_in_powers_of_ten": 3.0, "in_ωB97M-V": {"set_by": "the saddle", "ΔH_kJ_per_mol": 138, "log10_of_the_prefactor_of_exp(−ΔH/RT)_per_s": 1.8}}, "300 °C": {"log10_of_the_rate_per_s": {"ωB97M-V": -10.6, "PBE0-D3(BJ)": -9.2, "r²SCAN-D4": -8.5, "ωB97M(2)": -11.0, "CCSD(T)": -10.8}, "spread_across_methods_in_powers_of_ten": 2.5, "in_ωB97M-V": {"set_by": "the saddle", "ΔH_kJ_per_mol": 138, "log10_of_the_prefactor_of_exp(−ΔH/RT)_per_s": 1.9}}, "400 °C": {"log10_of_the_rate_per_s": {"ωB97M-V": -8.7, "PBE0-D3(BJ)": -7.5, "r²SCAN-D4": -6.9, "ωB97M(2)": -9.0, "CCSD(T)": -8.9}, "spread_across_methods_in_powers_of_ten": 2.1, "in_ωB97M-V": {"set_by": "the saddle", "ΔH_kJ_per_mol": 139, "log10_of_the_prefactor_of_exp(−ΔH/RT)_per_s": 2.1}}}, "species": [{"species": "Se(OEt)2", "name": "diethoxoselenium", "formula": "C4H10O2Se", "spin": "singlet", "starts_relaxed": {"by the learned potential": 32, "by DFT, until clearly higher": 3}, "in_PBE0-D3(BJ)": {"bonds_to_the_centre": [{"ligand": "OEt", "count": 2, "distances_Å": {"Se–O": 1.777}, "bond_order": 0.88, "relaxed_force_constant_N_per_m": 355, "ligand's_intrinsic_charge_e": -0.33}], "angles_degrees": {"O–Se–O": [101]}, "centre's_charge_e": {"intrinsic": 0.66, "Bader": 0.97}, "dipole_moment_D": 0.85, "highest_filled_level_eV": -6.29, "orbital_gap_eV": 5.57, "zero_point_energy_kJ_per_mol": 370.1, "entropy_at_298_K_J_per_mol_K": 408, "strongest_harmonic_infrared_bands_[cm⁻¹,km/mol]": [[683, 93], [907, 76], [1069, 169], [3031, 58], [3138, 84]], "atoms_Å": "Se 0.000 0.000 0.000; C 0.543 3.774 -1.319; C 0.858 2.311 -1.146; O -0.186 1.730 -0.361; H -0.412 3.906 -1.829; H 0.490 4.276 -0.353; H 1.321 4.254 -1.916; H 1.818 2.169 -0.638; H 0.910 1.805 -2.114; C -2.061 -1.432 -3.161; C -1.868 -0.754 -1.828; O -0.465 -0.718 -1.558; H -1.549 -0.881 -3.951; H -3.124 -1.478 -3.405; H -1.667 -2.448 -3.139; H -2.381 -1.298 -1.028; H -2.261 0.267 -1.848"}}, {"species": "NH3", "name": "ammonia", "formula": "H3N", "smiles": "N", "spin": "singlet"}, {"species": "Se(NH2)(OEt)", "name": "amido(ethoxo)selenium", "formula": "C2H7NOSe", "spin": "singlet", "starts_relaxed": {"by the learned potential": 32, "by DFT, until clearly higher": 2}, "in_PBE0-D3(BJ)": {"bonds_to_the_centre": [{"ligand": "NH2", "count": 1, "distances_Å": {"Se–N": 1.799}, "bond_order": 1.04, "relaxed_force_constant_N_per_m": 313, "ligand's_intrinsic_charge_e": -0.19}, {"ligand": "OEt", "count": 1, "distances_Å": {"Se–O": 1.802}, "bond_order": 0.81, "relaxed_force_constant_N_per_m": 319, "ligand's_intrinsic_charge_e": -0.37}], "angles_degrees": {"N–Se–O": [105]}, "centre's_charge_e": {"intrinsic": 0.56, "Bader": 0.87}, "dipole_moment_D": 1.98, "highest_filled_level_eV": -6.38, "orbital_gap_eV": 5.91, "zero_point_energy_kJ_per_mol": 254.6, "entropy_at_298_K_J_per_mol_K": 356, "strongest_harmonic_infrared_bands_[cm⁻¹,km/mol]": [[532, 235], [675, 44], [1083, 90], [1137, 48], [3136, 43]], "atoms_Å": "Se 0.000 0.000 0.000; N 0.820 -0.973 -1.273; H 1.625 -0.541 -1.699; H 0.201 -1.384 -1.954; C -0.727 3.522 -1.876; C 0.095 2.450 -1.207; O -0.768 1.370 -0.882; H -1.514 3.876 -1.208; H -0.093 4.370 -2.145; H -1.195 3.138 -2.784; H 0.575 2.832 -0.299; H 0.889 2.105 -1.882"}}, {"species": "EtOH", "name": "ethanol", "formula": "C2H6O", "smiles": "CCO", "spin": "singlet"}], "run_times": ["search over shapes, conformers and spins, with the learned potential OrbMol-v2, 4 runs (4 to 17 atoms): 11 to 64 s each on 4 vCPUs (AMD EPYC).", "PBE0-D3(BJ) relaxations and vibrations, in the DFT code (17 atoms): 184 s on 8 vCPUs (AMD EPYC).", "single points in four functionals, with PBE0's charges and bond orders, in the DFT code, 2 runs (17 to 21 atoms): 87 to 231 s each on 8 vCPUs (AMD EPYC).", "PBE0-D3(BJ) relaxations and vibrations, in the DFT code, 3 runs (4 to 12 atoms): 7 to 171 s each on 4 vCPUs (AMD EPYC).", "single points in four functionals, with PBE0's charges and bond orders, in the DFT code, 3 runs (4 to 12 atoms): 15 to 89 s each on 4 vCPUs (AMD EPYC).", "CCSD(T) in a triple-zeta basis, and MP2 in a quadruple-zeta one, in the DFT code, 2 runs (12 to 17 atoms): 46 to 242 s each on 16 vCPUs (AMD EPYC).", "CCSD(T) in a triple-zeta basis, and MP2 in a quadruple-zeta one, in the DFT code (4 atoms): 3 s on 4 vCPUs (AMD EPYC).", "CCSD(T) in a triple-zeta basis, and MP2 in a quadruple-zeta one, in the DFT code (9 atoms): 7 s on 8 vCPUs (AMD EPYC).", "search for the saddle point, with the learned potential OrbMol-v2 (21 atoms): 744 s on 4 vCPUs (AMD EPYC).", "PBE0-D3(BJ) saddle search and vibrations, in the DFT code (21 atoms): 526 s on 8 vCPUs (AMD EPYC).", "CCSD(T) in a triple-zeta basis, and MP2 in a quadruple-zeta one, in the DFT code (21 atoms): 412 s on 32 vCPUs (AMD EPYC)."]}